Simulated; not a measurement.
{"formula": "Mg2ZnSeS2", "space_group": "Cmc2_1", "property": "electric field gradients and quadrupole couplings", "method": {"name": "r²SCAN", "program": "dft", "known_error": "In our tests on 74 crystals, 83 quadrupole couplings of various elements lay typically 10% from the measured ones, and within 25% four times in five, though small ones can be far off."}, "notes": ["The gradients are for atoms at rest. Vzz is the tensor's principal value of largest size. A coupling is the size of eQVzz/h, for the isotope's tabulated quadrupole moment Q (Stone, IAEA, INDC(NDS)-0833, 2021).", "The remaining notes are on the crystal's structure and ground state.", "The gap in r²SCAN is typically 20 to 30% too narrow, by our tests."], "caution": "Some of these results are doubtful; see the notes after them.", "values": {"sites": {"Mg": {"Vzz_1e21_V_per_m2": 0.27, "asymmetry": 0.52, "isotope": "25Mg", "quadrupole_coupling_size_MHz": 1.32, "highest_NQR_line_MHz": 0.377}, "Zn": {"Vzz_1e21_V_per_m2": -0.88, "asymmetry": 0.95, "Vzz_axis": "along a", "isotope": "67Zn", "quadrupole_coupling_size_MHz": 2.59, "highest_NQR_line_MHz": 0.691}, "Se": {"Vzz_1e21_V_per_m2": -7.67, "asymmetry": 0.9}, "S": {"Vzz_1e21_V_per_m2": 3.34, "asymmetry": 0.08, "isotope": "33S", "quadrupole_coupling_size_MHz": 5.6, "highest_NQR_line_MHz": 2.8}}}, "structure": {"cell": {"a": 11.992, "b": 6.971, "c": 6.533}, "sites": [["Mg", "8b", 0.1706, 0.1626, 0], ["Zn", "4a", 0, 0.325, 0.4846], ["Se", "4a", 0, 0.3421, 0.8608], ["S", "8b", 0.163, 0.1692, 0.376]], "relaxed_in": "r²SCAN", "starting_structure": "a calculated one from the Alexandria database"}, "ground_state": {"method": "r²SCAN", "program": "dft", "energy_above_hull_meV_per_atom": 35, "magnetic_order": "none"}, "notes_on_the_results": {"notes": ["Where the asymmetry is near 1, Vzz's sign and axis say little."]}, "run_times": {"this_property": ["r²SCAN single point with electric field gradients (12 atoms, 160 k-points): 17 s on 4 vCPUs (AMD EPYC)."]}}